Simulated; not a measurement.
{"formula": "ScMgIr2", "space_group": "Fm-3m", "property": "Bader charges", "method": {"name": "r²SCAN, with Bader's analysis of the density", "program": "our DFT code", "known_error": "In our tests on over 100 crystals, our DFT code's and VASP's mean charges of an element differed by 0.01 e in the median, and by about 0.3 e at most, in perchlorates, where our DFT code's match a calculation with all the electrons."}, "notes": ["A Bader charge is not an oxidation state: in a salt it's usually smaller, and in an alloy it also counts how the atoms share the space.", "Our own script averages the atoms' charges, and gives any maximum of the density on a bond between two like atoms of a non-metal or metalloid to those atoms.", "Electrons between the atoms, as in an electride, count as an atom's unless the density has a maximum there.", "The values leave out spin–orbit coupling."], "values": {"mean_charges_e": {"Sc": 1.62, "Mg": 1.62, "Ir": -1.62}, "mean_basin_volumes_Å3": {"Sc": 9.2, "Mg": 4.9, "Ir": 24.3}}, "structure": {"cell": {"a": 6.304}, "sites": [["Sc", "4a", 0, 0, 0], ["Mg", "4b", 0.5, 0.5, 0.5], ["Ir", "8c", 0.25, 0.25, 0.25]], "relaxed_in": "r²SCAN", "starting_structure": "a calculated one from the Open Quantum Materials Database"}, "ground_state": {"method": "r²SCAN", "program": "our DFT code", "energy_above_hull_meV_per_atom": 10, "magnetic_order": "none"}, "run_times": {"this_property": ["Our DFT code, r²SCAN single point with Bader charges (4 atoms, 15×15×15 k-mesh): 8 s on 4 vCPUs (AMD EPYC)."]}}